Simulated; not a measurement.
{"formula": "Al2GeS", "space_group": "I-42d", "property": "pair of antisites", "of": {"defect": "Al and Ge on each other's sites", "charge": 0}, "method": {"name": "r²SCAN supercell, relaxed in a fixed cell", "program": "dft", "known_error": "It wasn't checked against measurement; in our tests larger cells changed it by up to 0.52 eV, and may change it by more where the two atoms aren't neighbours or leave their sites."}, "notes": ["Two nearby atoms of unlike elements, from among Al and Ge, were exchanged in a supercell of 64 atoms that repeats every 11.1 Å, and all atoms were relaxed in the fixed cell.", "Only the neutral defect was calculated, though in a crystal with a gap a charged one may cost less.", "The remaining notes are on the crystal's structure and ground state.", "The gap in r²SCAN is typically 20 to 30% too narrow, by our tests."], "structure": {"cell": {"a": 5.563, "c": 11.317}, "sites": [["Al", "8d", 0.2485, 0.25, 0.125], ["Ge", "4a", 0, 0, 0], ["S", "4b", 0, 0, 0.5]], "relaxed_in": "r²SCAN", "starting_structure": "a calculated one from the Alexandria database"}, "values": {"energy_to_exchange_two_nearby_atoms_eV": 2.6}, "ground_state": {"method": "r²SCAN", "program": "dft", "energy_above_hull_meV_per_atom": 41, "magnetic_order": "none"}, "notes_on_the_results": {"notes": ["The pair is Al–Ge (2.42 Å), whose exchange takes 2.60 eV.", "The mean distance to the atoms that were nearest to each site goes from 2.42 to 2.51 Å with Ge on Al's site (1 Al, 1 Ge and 2 S, which end at 2.41 to 2.67 Å) and from 2.42 to 2.46 Å with Al on Ge's site (1 Ge and 3 Al).", "The crystal's gap in r²SCAN is 1.49 eV, and the swap leaves no level deep in it, and no free electrons or holes. Its filled levels lie up to about 0.2 eV above the valence band.", "A learned potential (PET-OMat) gave DFT its first guess, and found no other low minimum by pushing the atoms around this pair, leaving aside any in which it goes back."]}, "run_times": {"this_property": ["The learned potential PET-OMat, relaxations of a supercell with an antisite pair (64 atoms, 1 defect position): 33 s on 16 vCPUs (AMD EPYC).", "r²SCAN relaxation in a fixed cell, 2 runs (64 atoms, 9 k-points): 47 s (4 steps) and 57 s (5 steps) on 16 vCPUs (Intel Xeon).", "r²SCAN single point, 3 runs (64 atoms): from 40 s (16 k-points) to 52 s (9 k-points, spin-polarised) on 16 vCPUs (Intel Xeon), summing to 2.3 min.", "r²SCAN single point, 2 runs (8 atoms): 6 s (72 k-points) and 8 s (128 k-points) on 4 vCPUs (AMD EPYC).", "Together these used 74 vCPU-minutes.", "Its runs, timed or not, include those on the perfect crystal."]}}